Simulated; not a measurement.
{"formula": "K2Zn2MnS4", "space_group": "C2/m", "property": "band gap", "method": {"name": "HSE06, without phonons or spin–orbit coupling", "program": "dft", "known_error": "In our tests on eight chalcogenides of divalent manganese, HSE06 missed the measured gap by 0.3 eV on average, and was about 1 eV too narrow in the one oxide."}, "notes": ["Whether the gap is direct is judged in the zone of the magnetic cell, which is twice as large as the crystal's primitive cell and folds its bands.", "Excitations within a partly filled d shell can absorb light far below this gap.", "The remaining notes are on the crystal's structure and ground state.", "r²SCAN can choose the wrong magnetic order, or give one to a crystal that really has none."], "values": {"band_gap_eV": 2.67, "gap_type": "direct", "least_direct_gap_eV": 2.67}, "structure": {"cell": {"a": 15.022, "b": 3.807, "c": 7.348, "beta": 108.2}, "sites": [["K", "4i", 0.1232, 0, 0.537], ["Zn", "4i", 0.3297, 0, 0.0141], ["Mn", "2a", 0, 0, 0], ["S", "4i", 0.211, 0, 0.1828], ["S", "4i", 0.4789, 0, 0.2188]], "relaxed_in": "r²SCAN", "starting_structure": "a calculated one from the Alexandria database"}, "ground_state": {"method": "r²SCAN", "program": "dft", "energy_above_hull_meV_per_atom": 40, "band_gap_eV": 1.86, "magnetic_order": "antiferromagnetic"}, "run_times": {"this_property": ["HSE06 single point with band energies (18 atoms, 24 k-points, bands at 1 k-point, spin-polarised): 53 s on 16 vCPUs (Intel Xeon)."]}}